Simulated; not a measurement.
{"formula": "K4Np3HfS8", "space_group": "R-3m", "property": "relaxed structure and formation energy", "method": {"name": "r²SCAN+rVV10", "program": "dft", "known_error": "On compounds of Pa to Cm in our tests, with or without rVV10, it missed over 50 measured formation enthalpies by 0.07 to 0.08 eV per atom and 147 volumes by 2.2% on average."}, "notes": ["A learned potential took the relaxation's first steps, and DFT finished it. No distortion of lower symmetry was looked for, except any that an order of spins or orbitals brings, so the crystal may be unstable against one.", "The values with spin–orbit coupling rest on a further run, with no atom moved and the spins started along c. All the others leave it out. With Pa to Cm we haven't tested the coupling's effect on the formation energy against measurement, and it can differ much between functionals and between programs.", "The hull is built from a list of measured and predicted phases of these elements, in the same method. Most of those were relaxed by a learned potential and then loosely by DFT, which in a few left the potential's cell as it was.", "In our tests the cohesive energies of 22 transition metals missed by 0.4 eV per atom on average, and a compound carries its elements' errors in proportion.", "In our tests the cohesive energies of Th to Cm missed by up to 1 eV per atom.", "The states at the Fermi level are averaged over about 0.1 eV.", "A label such as K1 counts that element's sites, in the structure's order.", "The formation energy is relative to bcc K, α-Np, hcp Hf and orthorhombic S₈.", "Our list of phases has no other structure of this formula, so none was compared.", "A partly filled 5f shell has several states in r²SCAN, and a calculation can end in one that is up to 0.1 eV per atom above the lowest, with another gap and another ranking of the magnetic orders. In our tests, r²SCAN's volumes for metals with moments on uranium, plutonium or americium ran from 6% too small to 15% too large.", "The moments on neptunium are the spins alone, without the orbital moment, which opposes the spin and is usually as large or larger. The real moments on neptunium, and their order, may be quite different, and in many such metals they vanish.", "Neptunium has no stable isotope, so this crystal is radioactive.", "DFT can miss strong correlation in the 5f bands of neptunium, so the real states at the Fermi level may be quite different.", "r²SCAN+rVV10 can give a metal moments that are too large, or that the real one lacks, and can choose the wrong order."], "caution": "Some of these results are doubtful; see the notes after them.", "structure": {"cell": {"a": 8.06, "c": 21.807}, "sites": [["K", "3a", 0, 0, 0], ["K", "9e", 0.5, 0, 0], ["Np", "9d", 0.5, 0, 0.5], ["Hf", "3b", 0, 0, 0.5], ["S", "6c", 0, 0, 0.2377], ["S", "18h", 0.1553, 0.8447, 0.5676]], "relaxed_in": "r²SCAN+rVV10", "before_relaxation": {"source": "a calculated one from the Alexandria database", "space_group": "R-3m", "cell": {"a": 7.989, "c": 22.156}, "sites": [["K", "3a", 0, 0, 0], ["K", "9e", 0.5, 0, 0], ["Np", "9d", 0.5, 0, 0.5], ["Hf", "3b", 0, 0, 0.5], ["S", "6c", 0, 0, 0.2351], ["S", "18h", 0.1575, 0.8425, 0.5662]]}}, "values": {"formation_energy_eV_per_atom": -1.866, "energy_above_hull_meV_per_atom": 24, "cohesive_energy_eV_per_atom": 4.97, "band_gap_eV": 0.0, "states_at_fermi_level_per_eV_per_atom": 0.17, "unenhanced_sommerfeld_coefficient_mJ_per_K2_per_mol_of_atoms": 0.39, "density_g_per_cm3": 5.29, "volume_Å3_per_atom": 25.56, "magnetic_order": "antiferromagnetic", "kind_of_order_is_decided_in_this_method": false, "net_moment_μB_per_formula_unit": 0.0, "formation_energy_with_spin_orbit_eV_per_atom": -1.83, "band_gap_with_spin_orbit_eV": 0.0, "states_at_fermi_level_with_spin_orbit_per_eV_per_atom": 0.17, "dimensions_of_bonding": 3, "is_polar": false, "nearest_neighbours_Å": {"Hf–S": 2.62, "Np–S": 2.8, "K–S": 3.12}, "neighbours": {"K1": "6 S at 3.29 Å [KS₆ octahedron, angles 82 to 98°]", "K2": "6 S at 3.12 Å [KS₆ octahedron, angles 74 to 106°]", "Np": "6 S (2 at 2.80 and 4 at 2.82 Å) [NpS₆ octahedron, angles 81 to 99°]", "Hf": "6 S at 2.62 Å [HfS₆ octahedron]", "S1": "3 Np at 2.80 Å and 3 K at 3.12 Å", "S2": "1 Hf at 2.62 Å, 2 Np at 2.82 Å and 3 K (2 at 3.12 and 1 at 3.29 Å)"}, "lowest_mixture_of_other_formulas": [{"formula": "KNpS2", "space_group": "R-3m", "share_of_atoms": 0.75, "formation_energy_eV_per_atom": -1.941, "structure_is_from": "Alexandria"}, {"formula": "K2HfS3", "space_group": "P6_3/mcm", "share_of_atoms": 0.188, "formation_energy_eV_per_atom": -1.735, "structure_is_by_analogy": true}, {"formula": "HfS", "space_group": "P-6m2", "share_of_atoms": 0.062, "formation_energy_eV_per_atom": -1.741, "structure_is_from": "the Materials Project"}], "energy_above_that_mixture_meV_per_atom": 24}, "notes_on_the_results": {"notes": ["Through its 6 S, Np shares edges with 4 Np and 2 Hf. Through its 6 S, Hf shares edges with 6 Np. That count leaves out K.", "The magnetic order is undecided, since the lowest states are too close to rank with confidence."]}, "run_times": {"relaxation_and_ground_state": ["The learned potential PET-OMat, first guess at the structure, which DFT may not use (16 atoms): 9 s on 4 vCPUs (Intel Xeon).", "r²SCAN+rVV10 single point (16 atoms, 3×3×3 k-mesh, spin-polarised): 3.5 min on 4 vCPUs (Intel Xeon).", "r²SCAN+rVV10 single point, 10 runs (spin-polarised): from 31 s (32 atoms, 64 k-points, light settings) to 37 min (64 atoms, 64 k-points, light settings) on 16 vCPUs, summing to 82 min.", "r²SCAN+rVV10 single point, 2 runs (spin-polarised): 11 min (16 atoms, 784 k-points) and 30 min (32 atoms, 392 k-points) on 32 vCPUs (Intel Xeon).", "r²SCAN+rVV10 relaxation (16 atoms, 100 k-points, spin-polarised, 7 steps): 7.9 min on 16 vCPUs (Intel Xeon).", "r²SCAN+rVV10 single point with band energies (32 atoms, 392 k-points, bands at 35 k-points, spin-polarised): 25 min on 32 vCPUs (Intel Xeon).", "r²SCAN+rVV10 single point with density of states (32 atoms, 32 k-points, 256-point k-mesh for the density of states, spin-polarised): 17 min on 16 vCPUs (Intel Xeon).", "r²SCAN+rVV10+SOC single point with density of states (32 atoms, 32 k-points, 256-point k-mesh for the density of states): 68 min on 16 vCPUs (Intel Xeon).", "Together these used 82 vCPU-hours."]}}